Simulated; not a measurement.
{"formula": "RbLuZnSe3", "space_group": "Cmcm", "property": "refractive index and optical absorption", "method": {"name": "r²SCAN+rVV10 by independent particles, moved to HSE06's gap, without excitons, local fields, phonons or spin–orbit coupling", "program": "dft", "known_error": "In our tests on 54 crystals with direct gaps over 1.2 eV, it missed the refractive index measured below the gap by 3% on average, while Abbe numbers were about a quarter too high, and absorption near the edge was often only half the measured."}, "notes": ["The onsets share the error of HSE06's gap. In our tests on 150 semiconductors to which it gave 1 to 4 eV, HSE06 missed the measured gap by 0.3 eV on average, and was up to about 1 eV too narrow in ionic ones.", "The remaining notes are on the crystal's structure and ground state.", "The gap in r²SCAN+rVV10 is typically 20 to 30% too narrow, by our tests."], "caution": "Some of these results are doubtful; see the notes after them.", "structure": {"cell": {"a": 4.053, "b": 15.032, "c": 10.696}, "sites": [["Rb", "4c", 0, 0.2561, 0.25], ["Lu", "4a", 0, 0, 0], ["Zn", "4c", 0, 0.54, 0.25], ["Se", "4c", 0, 0.9402, 0.25], ["Se", "8f", 0, 0.3768, 0.5565]], "relaxed_in": "r²SCAN+rVV10", "starting_structure": "a calculated one, made by putting other elements into a structure from the Materials Project or the Crystallography Open Database and relaxing it with the learned potential PET-OMat"}, "values": {"refractive_index_at_long_wavelengths": 2.31, "electronic_permittivity": 5.33, "refractive_index_at_589_nm": 2.43, "refractive_index_at_589_nm_by_polarisation": {"along a": 2.47, "along b": 2.33, "along c": 2.48}, "birefringence_at_long_wavelengths": 0.124, "birefringence_at_589_nm": 0.153, "abbe_number": 14, "onset_of_direct_absorption_at_1_per_μm_eV": 3.26, "onset_above_band_gap_eV": 0.17, "onset_of_direct_absorption_at_10_per_μm_eV": 3.84, "direct_absorption_at_589_nm_per_μm": 0, "efficiency_of_an_ideal_solar_cell_0.5_μm_thick_by_direct_absorption_percent": 2.3}, "ground_state": {"method": "r²SCAN+rVV10", "program": "dft", "energy_above_hull_meV_per_atom": 0, "magnetic_order": "none"}, "notes_on_the_results": {"notes": ["Every transition is moved up by 0.53 eV, which makes the least direct gap 3.14 eV, as in HSE06. The band gap in HSE06 is 3.09 eV, and without phonons nothing is absorbed between the two.", "The transition across r²SCAN+rVV10's least direct gap, at Γ, is weak: its Kane energy 2|p|²/m is 0.16 eV, as a mean over polarisations (0.48 along a, 0.00 along b and 0.00 along c). The first transition at that point whose mean Kane energy is 1 eV or more lies 0.16 eV higher.", "Some polarisation reaches 1 per μm at 3.22 eV, and at 3.42 eV all of them do, a spread of 0.19 eV. By axis, it is first reached at 3.22 eV along a, 3.42 eV along b and 3.35 eV along c.", "Up to 10 eV, the mean ε₂, smoothed by 0.1 eV, has peaks of 10 at 4.9 eV, 8.2 at 5.6 eV and 7.5 at 7.8 eV.", "Sunlight (AM1.5G) offers 1.4 mA/cm² above the band gap of 3.09 eV, of which a film 500 nm thick on a mirror, with no reflection at its front, absorbs 0.9. With only the radiative loss of a perfect absorber with that gap, a film's efficiency would be 2.3%.", "Spin–orbit coupling, which is left out, narrows the band gap by 0.09 eV, and may move the onsets by as much."]}, "run_times": {"this_property": ["HSE06 single point with band energies (12 atoms, 48 k-points, bands at 1 k-point): 17 s on 16 vCPUs (AMD EPYC).", "r²SCAN+rVV10 single point with independent-particle optics (12 atoms, 81 k-points, 163 bands, k·p interpolation between the k-points): 1.9 min on 4 vCPUs (Intel Xeon).", "r²SCAN+rVV10 single point with independent-particle optics (12 atoms, 81 k-points, 1 k-point for the optics, 36 empty bands): 50 s on 4 vCPUs (Intel Xeon).", "Together these used 15 vCPU-minutes."]}}